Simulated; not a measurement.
{"formula": "Pt4InB", "space_group": "C2/c", "property": "relaxed structure and formation energy", "method": {"name": "r²SCAN", "program": "our DFT code", "known_error": "On alloys and other crystals with few anions or none in our tests, it missed measured formation enthalpies by 0.05 eV per atom and volumes by 1.5% on average. Its competing phases and elements may have used any of our builds. Put on one zero, their energies agreed within 0.13 meV per atom in nine of ten, but about one magnetic run in fifty ended in another state."}, "notes": ["A learned potential took the relaxation's first steps, and DFT finished it. No distortion of lower symmetry was looked for, except any that an order of spins or orbitals brings, so the crystal may be unstable against one.", "The values with spin–orbit coupling rest on a further run, with no atom moved. All the others leave it out. In our tests on six compounds, our DFT code and VASP differed by 0.01 eV per atom on average in the coupling's effect on the formation energy.", "The hull is built from a list of measured and predicted phases of these elements, in the same method. Most of those were relaxed by a learned potential and then loosely by DFT, which in a few left the potential's cell as it was.", "In our tests the cohesive energies of 22 transition metals missed by 0.4 eV per atom on average, and a compound carries its elements' errors in proportion.", "The states at the Fermi level are averaged over about 0.1 eV.", "A label such as Pt1 counts that element's sites, in the structure's order.", "Our list of phases has no other structure of this formula, so none was compared."], "structure": {"cell": {"a": 13.221, "b": 4.722, "c": 6.017, "beta": 105.23}, "sites": [["Pt", "8f", 0.0912, 0.1157, 0.9408], ["Pt", "8f", 0.1987, 0.3841, 0.6486], ["In", "4e", 0, 0.3852, 0.25], ["B", "4c", 0.25, 0.25, 0]], "relaxed_in": "r²SCAN", "before_relaxation": {"source": "a calculated one from the Alexandria database", "space_group": "C2/c", "cell": {"a": 13.32, "b": 4.781, "c": 6.037, "beta": 104.83}, "sites": [["Pt", "8f", 0.0918, 0.1119, 0.9403], ["Pt", "8f", 0.1991, 0.3855, 0.6483], ["In", "4e", 0, 0.3883, 0.25], ["B", "4c", 0.25, 0.25, 0]]}}, "values": {"formation_energy_eV_per_atom": -0.341, "energy_above_hull_meV_per_atom": 78, "cohesive_energy_eV_per_atom": 5.56, "band_gap_eV": 0.0, "states_at_fermi_level_per_eV_per_atom": 0.34, "unenhanced_sommerfeld_coefficient_mJ_per_K2_per_mol_of_atoms": 0.81, "density_g_per_cm3": 16.6, "volume_Å3_per_atom": 15.1, "magnetic_order": "none", "formation_energy_with_spin_orbit_eV_per_atom": -0.299, "band_gap_with_spin_orbit_eV": 0.0, "states_at_fermi_level_with_spin_orbit_per_eV_per_atom": 0.37, "dimensions_of_bonding": 3, "is_polar": false, "nearest_neighbours_Å": {"Pt–B": 2.13, "Pt–In": 2.76}, "neighbours": {"Pt1": "1 B at 2.13 Å, 3 In (2 at 2.76 and 1 at 2.78 Å) and 5 Pt at 2.83 to 2.90 Å", "Pt2": "2 B at 2.14 Å (127° apart), 6 Pt (1 at 2.81, 3 at 2.83 and 2 at 2.87 Å) and 2 In at 3.05 and 3.06 Å", "In": "10 Pt at 2.76 to 3.06 Å and 2 In at 3.20 Å [anticuboctahedron]", "B": "6 Pt (2 at 2.13 and 4 at 2.14 Å) [BPt₆ octahedron, angles 83 to 97°]"}, "lowest_mixture_of_other_formulas": [{"formula": "Pt6In2B", "space_group": "Fm-3m", "share_of_atoms": 0.75, "formation_energy_eV_per_atom": -0.464, "structure_is_from": "Alexandria"}, {"formula": "Pt2B", "space_group": "Pnnm", "share_of_atoms": 0.25, "formation_energy_eV_per_atom": -0.285, "structure_is_by_analogy": true}], "energy_above_that_mixture_meV_per_atom": 78}, "notes_on_the_results": {"notes": ["The formation energy is relative to fcc Pt, tetragonal In and α-rhombohedral B.", "No lower state came from starting with parallel spins."]}, "run_times": {"relaxation_and_ground_state": ["The learned potential PET-MAD, first guess at the structure, which DFT may not use (12 atoms): 13 s on 4 vCPUs (AMD EPYC).", "Our DFT code, r²SCAN single point, 2 runs (12 atoms): 21 s (200 k-points, light settings) and 22 s (60 k-points, spin-polarised) on 4 vCPUs (Intel Xeon).", "Our DFT code, r²SCAN single point, 3 runs (12 atoms): from 11 s (200 k-points, spin-polarised, light settings) to 20 s (512 k-points) on 16 vCPUs (Intel Xeon), summing to 46 s.", "Our DFT code, r²SCAN relaxation, 2 runs (12 atoms): 22 s (243 k-points, 7 steps) and 45 s (512 k-points, 6 steps) on 16 vCPUs (Intel Xeon).", "Our DFT code, r²SCAN single point with band energies (12 atoms, 240 k-points, bands at 396 k-points): 32 s on 16 vCPUs (Intel Xeon).", "Our DFT code, r²SCAN single point with density of states (12 atoms, 100 k-points, 800-point k-mesh for the density of states): 14 s on 16 vCPUs (Intel Xeon).", "Our DFT code, r²SCAN+SOC single point with density of states (12 atoms, 100 k-points, 800-point k-mesh for the density of states): 54 s on 16 vCPUs (Intel Xeon).", "Together these used 61 vCPU-minutes."]}}